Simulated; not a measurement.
{"formula": "Y3Mg2Pd2", "space_group": "Cmmm", "property": "a calculation that gave no result", "of": {"calculation": "magnetocrystalline anisotropy", "settings": {"functional": "r2SCAN", "self-consistent": false}}, "method": {"name": "magnetocrystalline anisotropy, for the crystal as relaxed in r²SCAN", "program": "dft"}, "caution": "The crystal's structure or ground state is in some doubt; see the notes after the results.", "structure": {"cell": {"a": 4.166, "b": 22.255, "c": 3.692}, "sites": [["Y", "2a", 0, 0, 0], ["Y", "4i", 0, 0.1747, 0], ["Mg", "4j", 0, 0.4159, 0.5], ["Pd", "4j", 0, 0.29, 0.5]], "relaxed_in": "r²SCAN", "starting_structure": "a calculated one from the Alexandria database"}, "ground_state": {"method": "r²SCAN", "program": "dft", "energy_above_hull_meV_per_atom": 60, "magnetic_order": "ferromagnetic", "kind_of_order_is_decided_in_this_method": false}, "notes_on_the_results": {"notes": ["The anisotropy is not settled, since the spins' response to spin–orbit coupling could not be solved.", "The remaining notes are on the crystal's structure and ground state.", "The magnetic order is undecided, since a rougher run with opposed spins, which are slight within the atomic spheres, ended near or below parallel spins and wasn't followed up. DFT often gives a metal weak moments that the real one lacks, so this one's may not be real."]}, "run_times": {"this_calculation": ["r²SCAN single point with force-theorem magnetic anisotropy, stopped by an error (7 atoms, 270 k-points, spin-polarised): 58 s on 16 vCPUs (Intel Xeon)."]}}